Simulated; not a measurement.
{"film": "amorphous InGaZnO₄ of low density (5.24 g/cm³)", "defect": "one added O", "series": "Added O atoms in amorphous InGaZnO₄ of low density (5.24 g/cm³), from site to site", "method": "Plane-wave PAW DFT in our DFT code, at the one k-point (¼, ¼, ¼) and at the film's own fixed lattice. r²SCAN found the structures, with the middle of a smooth cutoff at 330 eV in the searches and then at 540 eV. HSE06, DD-PBE0 and HISS are single points at those structures, at 510 eV. DD-PBE0 has 1/ε∞ = 0.307 of exact exchange, by the film's calculated ε∞, and HISS is a double range-separated hybrid. An even number of electrons was relaxed without spin, and then tested for a lower magnetic state in r²SCAN, but in the hybrids only at a peroxide's saddles with a narrow gap. \"HSE06, relaxed\" is no single point, but has each structure converged again in HSE06. At each charge DFT relaxed starting structures about the site. Where a first round of those gave a form of the wanted sort, with an even number of electrons, a learned potential proposed more. The lowest form of that sort was taken, which needn't be the lowest in the cell. Where hops were searched, it then settled, step by step, into any lower minimum that it reaches with its charge kept, either over less than 0.2 eV or, if that minimum is no hop away, by a way no higher than its lowest hop. The film wasn't annealed about it. At −2 the added O is an oxide ion like the rest, and is taken to be the one that is left over when all O are matched to the perfect film's sites by the least movement. At 0 two O are bonded, as a peroxide. The first starts lay within about 3.5 Å of the chosen O, and were followed wherever they relaxed to. The charge −1, which has one hole within 4.2 Å of the added O, was searched from their forms. A single hole counts as trapped if two atoms have at least 0.45 of its spin in r²SCAN, by Hirshfeld's moments. r²SCAN tends to spread a hole, and to distort the film too little about it. It may find none where a hybrid would, and the hybrids' single points may bind one too weakly. That, or a missed form, would make the correlation energy U too low. So a hole was also relaxed in HSE06 directly, with the metals pushed back from one O near the defect, and the spin set there. It began from r²SCAN's lowest minimum, or from the form with no hole, and r²SCAN's starts may include its result. In \"HSE06, relaxed\", levels and comparisons between sites take the lower of the two forms, unless that hole went over 4.2 Å away. Where it's over 0.1 eV the lower, those comparisons leave out the other methods' values that involve this charge, as a film's means always do. They leave out those values in every method where HSE06's hole didn't stay at the defect, and r²SCAN's lies over 0.2 eV above one that spread or went elsewhere. A formation energy has the Fermi level at the same method's conduction edge, counts O from ½O₂ at rest, and has Kumagai and Oba's correction for a charge's images. A level (q/q′) is the Fermi level at which those charges' lowest forms tie. Unless they say otherwise, levels are counted from the same method's conduction edge in the perfect cell, with its atoms at rest, so a positive one is in the band. The valence edge is that cell's highest filled level, and a level under it means that the holes would rather be in the band. Two charges' forms may lie at different places, and what is calculated from both then includes the energy of that move. The edges are from a 2×2×2 mesh through Γ. Electrons that spread over more than a quarter of the atoms are the band's, and give no value. Atoms' charges and spins, lengths and harmonic wavenumbers are r²SCAN's, the last with all but the defect's own atoms held. A free energy adds the ideal gases, those atoms' modes and an O₂'s spin states, less the chosen O's three modes for each O of the film that those atoms include or replace, and no other change in the film's vibrations or edges. To see whether the glass itself had relaxed, each of r²SCAN's forms was undone and relaxed, which can miss a gain. A form one hop away wasn't, and may include one. It's the end of a hop that was recorded, and others may end lower. In, Ga and Zn count as bonded to O, F or N within 2.65, 2.35 and 2.5 Å, and to Cl within 0.35 more. Two anions are bonded within 2.1 Å, or 2.3 with Cl. A metal's count of O leaves out an added O₂. Its bond to O is broken or made if it passes that length by 0.15 Å on both sides. Coordinates are in Å from the middle of the defect's anions, or from the O that has most of a lone hole, as are a form's distances to the chosen site and to other forms. The film's change leaves out any atom that is added or taken out, with its bonds.", "film's_making": "The film is modelled by 8 cubic, periodic and stoichiometric cells of 168 atoms, with no surface and no hydrogen of their own. A learned potential cooled each from a melt, at 10 K/ps from 1,900 to 700 K, in a swollen box that it then released, which left it less dense, with wider voids. r²SCAN relaxed the cells to zero pressure, though a cube keeps a shear stress of about 1 GPa, and aged them: it put a vacancy (neutral, and +2) or a proton at each O, or a hydride beside each metal atom, relaxed, undid that and relaxed again, and kept any form that was over 0.04 eV lower with no O–O or metal–metal bond. A wider search can still find lower ones. A sputtered or ALD film isn't made so, and its structure may differ.", "known_errors": "At 30 sites of ten such defects in three compositions, r²SCAN's search was repeated with up to twice the starts and other random shakes. Of their 55 forms, 51 kept their energy within 0.05 eV. The other four differed by 0.3 to 0.5 eV (20 to 35% of r²SCAN's mean gap), two each way, so a search can miss a lower form. In cells four times as large, relaxed again in r²SCAN at the lower cutoff and with no new search, 55 formation energies moved by 0.13 eV, and 39 levels by 0.12 (root mean squares; both about 9% of that gap). Those of charged added O, of two holes and of two trapped electrons moved by up to 0.5. At the same structures, 16 r²SCAN levels differed in VASP by 0.04 eV, and 47 formation energies by 0.08 (root mean squares; 3 and 6% of that gap). From each method's conduction edge, 27 two-electron levels of added O, and of N, F or Cl in an O's place, lay on average 0.60 eV higher in r²SCAN than in the RPA with G₀W₀'s edge, and 0.42 higher in HSE06 (20 and 14% of G₀W₀'s gap). DD-PBE0's and HISS's differed from the RPA's by 2 and 4% of it (root mean squares).", "lab_check": "No energy or level of this defect in an amorphous film was compared with a measurement, so those and their trends with composition are unchecked. We found no sound measured energy of a peroxide of In, Ga or Zn. In crystals, the enthalpies of making Li₂O₂, SrO₂ and BaO₂ from their metals' oxides and O₂ were compared with measured ones, at 298 K and with r²SCAN's harmonic modes. HSE06's were too high by 0.29 eV for each added O (a root mean square; 49% of their size), which misses our bar of 0.2 eV, DD-PBE0's by 49%, HISS's by 41% and r²SCAN's by 27%. HSE06's changes between metals were off by 17% of the measured changes, within our bar of 50%. HSE06's gap of amorphous InGaZnO₄ is 21% under measured ones, and DD-PBE0's and HISS's are 8 to 9% over.", "cell": {"atoms": "In24 Ga24 Zn24 O96", "side_Å": 13.5, "film's_density_g/cm³": 5.24}, "site": "cell 4, site 124, an O that was chosen at random, apart from its cell's others", "cell's_gap_eV": {"r²SCAN": 1.56, "HSE06": 2.66, "DD-PBE0": 3.91, "HISS": 3.53, "HSE06, relaxed": 2.73}, "calculated_static_permittivity_in_the_correction": 10.0, "charges": [{"charge": "0", "starting_structures": "48", "it_is": "a peroxide ion", "bonds": ["O–O at 1.522 Å"], "its_anions": [{"atom": "O", "its_metals_(and_how_many_O_each_has)": "Zn at 1.96 Å (4 O), Zn at 2.10 Å (4 O), In at 2.23 Å (6 O)", "Bader_charge_e": -0.76}, {"atom": "O", "its_metals_(and_how_many_O_each_has)": "Zn at 2.01 Å (4 O), In at 2.32 Å (6 O)", "Bader_charge_e": -0.7}], "from_the_chosen_site_Å": 3.26, "film's_change": {"furthest_move": "O by 0.51 Å", "move_over_0.5_Å": "1 O", "bonds_broken": "1 Zn–O"}, "atoms_within_3.5_Å_xyz": "O 0.17 -0.60 0.44; O -0.17 0.60 -0.44; In 1.67 0.97 0.94; Zn -0.26 0.04 -2.37; Zn -1.27 -1.48 1.43; Zn 1.63 -1.95 -0.22; O 2.72 -0.31 -0.38; O -1.24 -1.57 -2.55; O 2.16 2.47 -0.40; O -2.90 -1.62 0.29; O -1.23 -0.51 3.13; Zn -2.15 2.27 -1.33; O 1.05 1.84 2.74", "its_own_atoms'_wavenumbers_cm⁻¹": [820, 501, 349, 300, 240, 205], "highest_filled_Kohn–Sham_level,_where_it's_over_the_valence_edge_and_lies_at_the_defect,_from_the_conduction_edge_eV": {"r²SCAN": -1.33, "HSE06, relaxed": -2.43}, "formation_energy_eV": {"r²SCAN": 0.68, "HSE06": 0.86, "DD-PBE0": 0.85, "HISS": 0.79, "HSE06, relaxed": 0.85}, "to_add_for_a_free_energy_eV": {"against": "0.2 bar of O₂"}}, {"charge": "−1", "starting_structures": "16, of which 8 spread the hole over many atoms", "its_anions": [{"atom": "O", "its_metals_(and_how_many_O_each_has)": "Zn at 2.02 Å (5 O), In at 2.28 Å (5 O), In at 2.46 Å (6 O)", "Bader_charge_e": -0.79, "spin": 0.81}], "atoms_with_at_least_0.1_of_the_hole's_spin": [{"atom": "O", "its_metals_(and_how_many_O_each_has)": "Zn at 2.02 Å (5 O), In at 2.28 Å (5 O), In at 2.46 Å (6 O)", "Bader_charge_e": -0.79, "spin": 0.81, "is_the_defect's_own_atom": true}], "from_the_chosen_site_Å": 4.89, "film's_change": {"furthest_move": "In by 0.74 Å", "move_over_0.5_Å": "2 In, 3 O and 1 Zn", "bonds_broken": "3 In–O", "bonds_made": "1 In–O and 1 Zn–O"}, "atoms_within_3.5_Å_xyz": "O 0.00 0.00 0.00; Zn 0.79 0.04 -1.85; In 1.98 0.20 1.12; In -2.38 -0.14 -0.60; O 2.61 0.03 -0.86; O -1.43 -0.65 -2.38; O -2.01 2.03 -0.60; Zn -0.63 -2.40 -1.70; O 0.79 2.76 0.92; O 0.76 -3.02 -0.06; O -0.88 -1.78 2.43; O 1.06 0.76 2.95; O 1.13 -1.82 -2.45; O -2.20 -2.39 -0.42; Ga 0.54 -2.74 1.78; Zn -1.14 3.15 0.61; O 2.01 -1.71 2.18", "formation_energy_eV": {"r²SCAN": 0.02, "HSE06": 0.25, "DD-PBE0": -0.3, "HISS": -0.24, "HSE06, relaxed": 0.19}, "of_which_the_images'_correction_in_r²SCAN_eV": 0.13, "the_hole_as_it_relaxed_in_HSE06_directly,_with_that_method's_lengths_and_spins": {"its_anions": [{"atom": "O", "its_metals_(and_how_many_O_each_has)": "Zn at 2.06 Å (5 O), In at 2.30 Å (5 O), In at 2.52 Å (6 O)", "spin": 0.9}], "atoms_with_at_least_0.1_of_the_hole's_spin": [{"atom": "O", "its_metals_(and_how_many_O_each_has)": "Zn at 2.06 Å (5 O), In at 2.30 Å (5 O), In at 2.52 Å (6 O)", "spin": 0.9, "is_the_defect's_own_atom": true}], "from_the_chosen_site_Å": 4.89, "from_the_other_charges'_forms_Å": {"0": 6.4, "−2": 0.4}, "film's_change": {"furthest_move": "O by 0.65 Å", "move_over_0.5_Å": "4 O, 2 In and 1 Zn", "bonds_broken": "3 In–O", "bonds_made": "1 In–O and 1 Zn–O"}, "formation_energy_eV": {"HSE06, relaxed": 0.19}}}, {"charge": "−2", "starting_structures": "39", "it_is": "an oxide ion", "its_anions": [{"atom": "O", "its_metals_(and_how_many_O_each_has)": "Ga at 1.90 Å (4 O), Zn at 2.16 Å (5 O), In at 2.21 Å (5 O), In at 2.39 Å (6 O)", "Bader_charge_e": -1.32}], "from_the_chosen_site_Å": 4.6, "film's_change": {"furthest_move": "Ga by 1.10 Å", "move_over_0.5_Å": "1 Ga, 2 In, 1 O and 1 Zn", "bonds_broken": "2 In–O, 1 Ga–O and 1 Zn–O", "bonds_made": "1 In–O and 1 Zn–O"}, "atoms_within_3.5_Å_xyz": "O 0.00 0.00 0.00; Ga 0.16 -1.54 1.10; Zn 0.76 0.32 -2.00; In 1.83 0.87 0.88; In -2.30 0.25 -0.61; O -1.36 -0.22 -2.43; O 2.28 1.22 -1.10; O 1.77 -1.12 1.96; Zn -0.69 -2.13 -1.82; O 0.56 -2.88 -0.13; O -1.12 -1.44 2.39; O -2.24 -1.98 -0.46; O 1.15 -1.57 -2.45; O 0.91 1.25 2.81; O -2.06 2.42 -0.67; O 0.71 3.30 0.88", "its_own_atoms'_wavenumbers_cm⁻¹": [516, 408, 305], "formation_energy_eV": {"r²SCAN": -1.17, "HSE06": -1.24, "DD-PBE0": -2.23, "HISS": -1.92, "HSE06, relaxed": -1.35}, "of_which_the_images'_correction_in_r²SCAN_eV": 0.5, "to_add_for_a_free_energy_eV": {"against": "0.2 bar of O₂", "100 °C": 0.38}}], "between_the_charges'_forms_in_r²SCAN_Å": {"0 and −1": 6.4, "0 and −2": 6.2, "−1 and −2": 0.5}, "levels_from_the_conduction_edge_eV": {"(0/−2)": {"r²SCAN": -0.93, "HSE06": -1.05, "DD-PBE0": -1.54, "HISS": -1.35, "HSE06, relaxed": -1.1}, "(0/−1)": {"r²SCAN": -0.67, "HSE06": -0.61, "DD-PBE0": -1.15, "HISS": -1.03, "HSE06, relaxed": -0.66}, "(−1/−2)": {"r²SCAN": -1.18, "HSE06": -1.49, "DD-PBE0": -1.93, "HISS": -1.68, "HSE06, relaxed": -1.53}}, "those_levels_over_the_valence_edge_eV": {"(0/−2)": {"r²SCAN": 0.63, "HSE06": 1.61, "DD-PBE0": 2.37, "HISS": 2.18, "HSE06, relaxed": 1.63}, "(0/−1)": {"r²SCAN": 0.89, "HSE06": 2.05, "DD-PBE0": 2.76, "HISS": 2.51, "HSE06, relaxed": 2.07}, "(−1/−2)": {"r²SCAN": 0.37, "HSE06": 1.17, "DD-PBE0": 1.97, "HISS": 1.85, "HSE06, relaxed": 1.2}}, "correlation_energy_U,_the_second_electron's_level_less_the_first's_eV": {"r²SCAN": -0.52, "HSE06": -0.88, "DD-PBE0": -0.79, "HISS": -0.65, "HSE06, relaxed": -0.88}, "stablest_of_these_charges_at_the_conduction_edge,_before_any_hop": {"r²SCAN": "−2", "HSE06": "−2", "DD-PBE0": "−2", "HISS": "−2", "HSE06, relaxed": "−2"}, "those_methods_agree_on_it": true, "repeats": [{"method": "r²SCAN in VASP 6.6.1, with its usual PAW potentials (In_d, Ga_d, Zn and O), at 600 eV and at the same k-point and structures. Where a filled level lies within 0.5 eV of the conduction edge, the lower of a singlet and a triplet is taken. A charged cell's PBEsol start warns of BRMIX, as it begins from neutral atoms. The gases, the alignment, the gap and the edge are VASP's own, the last two from a run at Γ alone.", "cell's_gap_eV": 1.52, "formation_energy_by_charge_eV": {"0": 0.62, "−2": -1.33}, "level_(0/−2)_from_the_conduction_edge_eV": -0.97}], "notes": ["At charge −2, this is the form into which it settled while its hops were searched, 0.09 eV under the first search's lowest in r²SCAN."], "note_on_the_runs": "A run of rough relaxations has up to four, with the time of all and the steps of the longest.", "run_times": ["rough r²SCAN relaxations of a search, in our DFT code, 48 runs (168 to 169 atoms): 168 to 2,090 s each on 4 vCPUs (AMD EPYC, Intel Xeon).", "relaxations with a learned potential, and not DFT, 2 runs (169 atoms): 7 to 8 s each on one shared H100.", "r²SCAN relaxation and single point, in our DFT code, 6 runs (169 atoms): 242 to 1,376 s each on 8 vCPUs (AMD EPYC, Intel Xeon).", "single points in HSE06, DD-PBE0, HISS, with the search for lower states, in our DFT code, 7 runs (168 to 169 atoms): 43 to 129 s each on one H100.", "HSE06 relaxation and single point, in our DFT code, 9 runs (168 to 169 atoms): 23 to 80 s each on one H100.", "r²SCAN force constants by finite differences, in our DFT code, 4 runs (168 to 169 atoms): 287 to 599 s each on 8 vCPUs (AMD EPYC, Intel Xeon).", "the molecule O₂ in each method, in our DFT code (2 atoms): 46 s on one H200.", "rough r²SCAN relaxations of a search, in our DFT code (168 atoms): 11 s on one H200.", "r²SCAN relaxation and single point, in our DFT code (168 atoms): 18 s on one H200.", "single points in r²SCAN, HSE06, DD-PBE0, HISS, with the search for lower states, in our DFT code (168 atoms): 125 s on one H200.", "single points in HSE06, with the search for lower states, in our DFT code (168 atoms): 43 s on one H100."]}